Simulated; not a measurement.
{"formula": "Hf2Pd2AlSb", "space_group": "I-42d", "property": "dielectric response", "method": {"name": "r²SCAN perturbation theory, at 0 K", "program": "dft"}, "notes": ["In our tests on crystals that have gaps under 1.5 eV and no Pb or Bi, the electronic permittivity was up to 40% off.", "The indices and the reflectance, at normal incidence, hold well below the gap and above the vibrations, and the polarisability is by Clausius and Mossotti's relation. A single permittivity is a mean over directions, and the single index and the reflectance follow from the mean electronic permittivity. The principal indices are listed lowest first, and the birefringence is their spread.", "Tensors have x along a and y in the plane of a and b, and a Born tensor is that of the atom at its site's listed position, with a row for each direction of the field.", "The listed frequencies are harmonic, at Γ and transverse, with each degenerate set given once. Stability away from Γ wasn't calculated.", "The static permittivity is for a cell that keeps its shape, so it leaves out any part from a piezoelectric strain.", "The values leave out spin–orbit coupling.", "The remaining notes are on the crystal's structure and ground state.", "In an intermetallic compound, boride, carbide or silicide of a transition metal, the gap in r²SCAN can be too wide as well as too narrow."], "caution": "Some of these results are doubtful; see the notes after them.", "structure": {"cell": {"a": 6.245, "c": 12.492}, "sites": [["Hf", "8c", 0, 0, 0.2449], ["Pd", "8d", 0.2425, 0.25, 0.125], ["Al", "4a", 0, 0, 0], ["Sb", "4b", 0, 0, 0.5]], "relaxed_in": "r²SCAN", "starting_structure": "a calculated one from the Open Quantum Materials Database"}, "values": {"static_permittivity": 22.2, "electronic_permittivity": 18.0, "ionic_permittivity": 4.19, "refractive_index": 4.24, "principal_refractive_indices": [4.231, 4.231, 4.262], "birefringence": 0.031, "reflectance_below_the_gap": 0.382, "electronic_polarisability_Å3_per_formula_unit": 24.7, "static_permittivity_tensor": [[22.0, 0, 0], [0, 22.0, 0], [0, 0, 22.5]], "electronic_permittivity_tensor": [[17.9, 0, 0], [0, 17.9, 0], [0, 0, 18.2]], "born_charges_e": [{"site": "Hf", "mean": 2.73, "tensor": [[3.0, 0.35, 0], [0.36, 2.45, 0], [0, 0, 2.73]]}, {"site": "Pd", "mean": -3.5, "tensor": [[-3.51, 0, 0], [0, -3.49, -0.34], [0, -0.72, -3.5]]}, {"site": "Al", "mean": 1.04, "tensor": [[1.11, 0.1, 0], [-0.1, 1.11, 0], [0, 0, 0.89]]}, {"site": "Sb", "mean": 0.51, "tensor": [[0.43, -0.13, 0], [0.13, 0.43, 0], [0, 0, 0.66]]}], "infrared_active_frequencies_cm-1": [95, 100, 109, 130, 130, 145, 163, 170, 188, 199, 205, 272, 278, 282], "permittivity_that_each_adds": [0.08, 0.0, 0.01, 0.0, 0.02, 0.08, 0.88, 1.1, 0.94, 0.47, 0.27, 0.17, 0.09, 0.07], "other_optical_frequencies_cm-1": [99, 119, 120, 143, 162, 169, 181, 186, 297], "highest_polar_longitudinal_frequency_cm-1": 283}, "ground_state": {"method": "r²SCAN", "program": "dft", "energy_above_hull_meV_per_atom": 0, "magnetic_order": "none"}, "notes_on_the_results": {"notes": ["The k-mesh may be coarse for the vibrations. It wasn't refined further, since a small error in their forces would change the static permittivity by under 4%.", "The least direct gap is only 0.58 eV in r²SCAN, whose gaps are usually too narrow, so the electronic permittivity and the figures that grow with it may be too large. In our tests r²SCAN's ε∞ was 7% above measurement in GaAs, but 29% in Cu₂O, whose band edge has d states.", "Of the 4.19 that the ions add to the mean permittivity, 1.10 comes from the vibration at 170 cm⁻¹ (kinetic energy 54% Hf, 23% Sb and 20% Pd), 0.94 from that at 188 cm⁻¹ (49% Pd, 36% Sb and 14% Hf) and 0.88 from that at 163 cm⁻¹ (56% Pd, 33% Hf and 10% Sb). The polar vibrations' mean frequency, weighted by what each adds and taken over inverse squares, is 180 cm⁻¹. That leaves out those under 130 cm⁻¹, which together add only 0.09.", "The lowest optical vibration's kinetic energy is 73% Hf, 15% Sb and 11% Pd, and the highest one's 94% Al."], "on_the_method": {"known_error": "In our tests against measurements, in r²SCAN, electronic permittivities over 5, in transition metals' compounds, were typically 16% too high (12 crystals), and static ones from 20 to 40 were 16% off (20, mostly measured at room temperature)."}}, "run_times": {"this_property": ["r²SCAN DFPT Γ-point phonons, permittivity and Born charges with their ground state (12 atoms, 147 k-points, further k-points of its own for the field's response): 4.9 min on 16 vCPUs (Intel Xeon)."]}}